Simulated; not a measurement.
{"formula": "Al2TiO5", "space_group": "Cmcm", "property": "shifts of the vibrations at Γ with pressure", "method": {"name": "harmonic modes at Γ, from force constants by perturbation theory in r²SCAN, in cells with 2% less and more volume, with the shape and atoms relaxed", "program": "The DFT code, with our own scripts for the modes and their slopes", "known_error": "In our tests on 14 insulators without moments, half of 62 measured slopes, all under 10 cm⁻¹ per GPa, were met within 0.4, and nine in ten within 1.1."}, "notes": ["A Grüneisen parameter is −d ln ν/d ln V, and a slope is that times the frequency over the bulk modulus, both at zero pressure and 0 K.", "In our tests, two codes' Grüneisen parameters differed by up to 0.15 for lines above 170 cm⁻¹, and mostly by up to 0.4 for those from 90 to 150, and none under 90 was compared. For a line near 90 cm⁻¹ that pressure softens fast, they were −5.9 and −4.4.", "Polar modes are taken at their transverse frequencies.", "The remaining notes are on the crystal's structure and ground state.", "In a wide-gap oxide of Ti, V, Nb, Ta, Mo or W, the gap in r²SCAN is typically 0 to 15% below the measured edge of absorption, by our tests."], "values": {"highest_mode_slope_cm-1_per_GPa": 5.0, "highest_mode_gruneisen_parameter": 1.13, "least_gruneisen_parameter_of_modes_from_50_cm-1": -1.48, "modes": [{"frequency_cm-1": 167, "symmetry": "B1u", "allowed_in": "infrared", "gruneisen_parameter": 3.9, "slope_cm-1_per_GPa": 3.2, "kinetic_energy_and_motion": "O 58%, Al 42%"}, {"frequency_cm-1": 182, "symmetry": "Au", "allowed_in": "neither Raman nor infrared", "gruneisen_parameter": 0.11, "slope_cm-1_per_GPa": 0.1, "kinetic_energy_and_motion": "O 56%, Al 44%"}, {"frequency_cm-1": 185, "symmetry": "B1g", "allowed_in": "Raman", "gruneisen_parameter": 0.89, "slope_cm-1_per_GPa": 0.8, "kinetic_energy_and_motion": "Ti 71%, O 25%"}, {"frequency_cm-1": 187, "symmetry": "Ag", "allowed_in": "Raman", "gruneisen_parameter": 1.67, "slope_cm-1_per_GPa": 1.6, "kinetic_energy_and_motion": "Ti 58%, O 31%"}, {"frequency_cm-1": 229, "symmetry": "B2g", "allowed_in": "Raman", "gruneisen_parameter": -1.48, "slope_cm-1_per_GPa": -1.7, "kinetic_energy_and_motion": "O 99%"}, {"frequency_cm-1": 236, "symmetry": "B3g", "allowed_in": "Raman", "gruneisen_parameter": 4.84, "slope_cm-1_per_GPa": 5.7, "kinetic_energy_and_motion": "Ti 40%, O 33%, Al 26%; stretches Al–O"}, {"frequency_cm-1": 254, "symmetry": "B2u", "allowed_in": "infrared", "gruneisen_parameter": 3.3, "slope_cm-1_per_GPa": 4.2, "kinetic_energy_and_motion": "Al 50%, O 42%"}, {"frequency_cm-1": 265, "symmetry": "B3u", "allowed_in": "infrared", "gruneisen_parameter": 0.87, "slope_cm-1_per_GPa": 1.2, "kinetic_energy_and_motion": "Ti 65%, Al 20%"}, {"frequency_cm-1": 265, "symmetry": "B1u", "allowed_in": "infrared", "gruneisen_parameter": 3.51, "slope_cm-1_per_GPa": 4.7, "kinetic_energy_and_motion": "O 64%, Al 21%, Ti 15%; stretches Al–O"}, {"frequency_cm-1": 273, "symmetry": "B1g", "allowed_in": "Raman", "gruneisen_parameter": -0.83, "slope_cm-1_per_GPa": -1.1, "kinetic_energy_and_motion": "O 87%"}, {"frequency_cm-1": 290, "symmetry": "B3g", "allowed_in": "Raman", "gruneisen_parameter": 0.62, "slope_cm-1_per_GPa": 0.9, "kinetic_energy_and_motion": "Al 52%, O 45%"}, {"frequency_cm-1": 317, "symmetry": "Ag", "allowed_in": "Raman", "gruneisen_parameter": 2.24, "slope_cm-1_per_GPa": 3.6, "kinetic_energy_and_motion": "Al 83%; stretches Al–O"}, {"frequency_cm-1": 320, "symmetry": "B2u", "allowed_in": "infrared", "gruneisen_parameter": 1.37, "slope_cm-1_per_GPa": 2.2, "kinetic_energy_and_motion": "O 82%"}, {"frequency_cm-1": 343, "symmetry": "Au", "allowed_in": "neither Raman nor infrared", "gruneisen_parameter": -0.1, "slope_cm-1_per_GPa": -0.2, "kinetic_energy_and_motion": "O 71%, Al 29%"}, {"frequency_cm-1": 352, "symmetry": "B3u", "allowed_in": "infrared", "gruneisen_parameter": -0.04, "slope_cm-1_per_GPa": -0.1, "kinetic_energy_and_motion": "O 84%, Al 16%"}, {"frequency_cm-1": 360, "symmetry": "B1g", "allowed_in": "Raman", "gruneisen_parameter": 0.87, "slope_cm-1_per_GPa": 1.6, "kinetic_energy_and_motion": "Al 74%"}, {"frequency_cm-1": 364, "symmetry": "B2g", "allowed_in": "Raman", "gruneisen_parameter": 0.74, "slope_cm-1_per_GPa": 1.3, "kinetic_energy_and_motion": "Al 88%"}, {"frequency_cm-1": 374, "symmetry": "B1u", "allowed_in": "infrared", "gruneisen_parameter": 2.82, "slope_cm-1_per_GPa": 5.3, "kinetic_energy_and_motion": "O 57%, Al 29%; stretches Al–O"}, {"frequency_cm-1": 397, "symmetry": "Ag", "allowed_in": "Raman", "gruneisen_parameter": 1.63, "slope_cm-1_per_GPa": 3.2, "kinetic_energy_and_motion": "O 85%; stretches Ti–O"}, {"frequency_cm-1": 412, "symmetry": "B3g", "allowed_in": "Raman", "gruneisen_parameter": 1.5, "slope_cm-1_per_GPa": 3.1, "kinetic_energy_and_motion": "O 81%, Al 17%"}, {"frequency_cm-1": 416, "symmetry": "Ag", "allowed_in": "Raman", "gruneisen_parameter": 1.32, "slope_cm-1_per_GPa": 2.8, "kinetic_energy_and_motion": "O 92%"}, {"frequency_cm-1": 429, "symmetry": "B1u", "allowed_in": "infrared", "gruneisen_parameter": 1.77, "slope_cm-1_per_GPa": 3.8, "kinetic_energy_and_motion": "O 68%, Al 16%, Ti 16%"}, {"frequency_cm-1": 449, "symmetry": "B2u", "allowed_in": "infrared", "gruneisen_parameter": 1.4, "slope_cm-1_per_GPa": 3.1, "kinetic_energy_and_motion": "Al 60%, O 25%, Ti 15%; stretches Al–O"}, {"frequency_cm-1": 455, "symmetry": "B3g", "allowed_in": "Raman", "gruneisen_parameter": 2.15, "slope_cm-1_per_GPa": 4.9, "kinetic_energy_and_motion": "O 48%, Al 26%, Ti 26%; stretches Al–O"}, {"frequency_cm-1": 474, "symmetry": "B3g", "allowed_in": "Raman", "gruneisen_parameter": 1.13, "slope_cm-1_per_GPa": 2.7, "kinetic_energy_and_motion": "O 83%"}, {"frequency_cm-1": 475, "symmetry": "B2u", "allowed_in": "infrared", "gruneisen_parameter": 0.86, "slope_cm-1_per_GPa": 2.0, "kinetic_energy_and_motion": "O 71%, Ti 28%"}, {"frequency_cm-1": 491, "symmetry": "B1u", "allowed_in": "infrared", "gruneisen_parameter": 1.31, "slope_cm-1_per_GPa": 3.2, "kinetic_energy_and_motion": "O 45%, Al 44%; stretches Al–O"}, {"frequency_cm-1": 514, "symmetry": "Ag", "allowed_in": "Raman", "gruneisen_parameter": 0.85, "slope_cm-1_per_GPa": 2.2, "kinetic_energy_and_motion": "O 75%, Al 20%"}, {"frequency_cm-1": 523, "symmetry": "B2u", "allowed_in": "infrared", "gruneisen_parameter": 1.24, "slope_cm-1_per_GPa": 3.2, "kinetic_energy_and_motion": "O 82%; stretches Ti–O"}, {"frequency_cm-1": 525, "symmetry": "B3g", "allowed_in": "Raman", "gruneisen_parameter": 1.15, "slope_cm-1_per_GPa": 3.0, "kinetic_energy_and_motion": "Al 61%, O 38%"}, {"frequency_cm-1": 556, "symmetry": "Ag", "allowed_in": "Raman", "gruneisen_parameter": 1.04, "slope_cm-1_per_GPa": 2.9, "kinetic_energy_and_motion": "Al 60%, O 21%, Ti 19%"}, {"frequency_cm-1": 560, "symmetry": "B1u", "allowed_in": "infrared", "gruneisen_parameter": 0.54, "slope_cm-1_per_GPa": 1.5, "kinetic_energy_and_motion": "O 75%"}, {"frequency_cm-1": 578, "symmetry": "B3u", "allowed_in": "infrared", "gruneisen_parameter": 1.96, "slope_cm-1_per_GPa": 5.7, "kinetic_energy_and_motion": "O 75%, Al 17%; stretches Ti–O"}, {"frequency_cm-1": 586, "symmetry": "B3g", "allowed_in": "Raman", "gruneisen_parameter": 0.71, "slope_cm-1_per_GPa": 2.1, "kinetic_energy_and_motion": "O 86%"}, {"frequency_cm-1": 589, "symmetry": "B1g", "allowed_in": "Raman", "gruneisen_parameter": 1.88, "slope_cm-1_per_GPa": 5.5, "kinetic_energy_and_motion": "O 85%; stretches Ti–O"}, {"frequency_cm-1": 618, "symmetry": "Ag", "allowed_in": "Raman", "gruneisen_parameter": 1.13, "slope_cm-1_per_GPa": 3.5, "kinetic_energy_and_motion": "O 88%; stretches Al–O"}, {"frequency_cm-1": 685, "symmetry": "Au", "allowed_in": "neither Raman nor infrared", "gruneisen_parameter": 1.8, "slope_cm-1_per_GPa": 6.2, "kinetic_energy_and_motion": "O 73%, Al 27%; stretches Al–O"}, {"frequency_cm-1": 685, "symmetry": "B2u", "allowed_in": "infrared", "gruneisen_parameter": 1.12, "slope_cm-1_per_GPa": 3.8, "kinetic_energy_and_motion": "O 74%, Al 26%; stretches Al–O"}, {"frequency_cm-1": 710, "symmetry": "B3u", "allowed_in": "infrared", "gruneisen_parameter": 1.65, "slope_cm-1_per_GPa": 5.8, "kinetic_energy_and_motion": "O 83%, Al 17%; stretches Al–O"}, {"frequency_cm-1": 720, "symmetry": "B1u", "allowed_in": "infrared", "gruneisen_parameter": 1.54, "slope_cm-1_per_GPa": 5.5, "kinetic_energy_and_motion": "O 88%; stretches Al–O and Ti–O"}, {"frequency_cm-1": 778, "symmetry": "B2g", "allowed_in": "Raman", "gruneisen_parameter": 1.42, "slope_cm-1_per_GPa": 5.5, "kinetic_energy_and_motion": "O 88%; stretches Al–O"}, {"frequency_cm-1": 789, "symmetry": "B1g", "allowed_in": "Raman", "gruneisen_parameter": 1.38, "slope_cm-1_per_GPa": 5.4, "kinetic_energy_and_motion": "O 90%; stretches Al–O"}, {"frequency_cm-1": 833, "symmetry": "B2u", "allowed_in": "infrared", "gruneisen_parameter": 1.19, "slope_cm-1_per_GPa": 4.9, "kinetic_energy_and_motion": "O 81%, Al 16%; stretches Al–O and Ti–O"}, {"frequency_cm-1": 884, "symmetry": "Ag", "allowed_in": "Raman", "gruneisen_parameter": 1.21, "slope_cm-1_per_GPa": 5.4, "kinetic_energy_and_motion": "O 94%; stretches Ti–O and Al–O"}, {"frequency_cm-1": 896, "symmetry": "B3g", "allowed_in": "Raman", "gruneisen_parameter": 1.13, "slope_cm-1_per_GPa": 5.0, "kinetic_energy_and_motion": "O 85%; stretches Ti–O"}], "bulk_modulus_GPa": 200, "percent_change_of_axes_for_1_percent_of_volume": {"a": 0.2, "b": 0.38, "c": 0.43}}, "structure": {"cell": {"a": 3.592, "b": 9.347, "c": 9.671}, "sites": [["Al", "8f", 0, 0.1405, 0.0557], ["Ti", "4c", 0, 0.8159, 0.25], ["O", "4c", 0, 0.2359, 0.25], ["O", "8f", 0, 0.0445, 0.617], ["O", "8f", 0, 0.3125, 0.5665]], "relaxed_in": "r²SCAN", "starting_structure": "a calculated one from the Materials Project"}, "ground_state": {"method": "r²SCAN", "program": "dft", "energy_above_hull_meV_per_atom": 23, "magnetic_order": "none"}, "notes_on_the_results": {"notes": ["A separate calculation of its harmonic spectrum, by frozen waves, found no imaginary mode at its own wavevectors."]}, "run_times": {"this_property": ["r²SCAN relaxation in a fixed cell, 8 runs (16 atoms, 288 k-points): from 8 s (1 step) to 15 s (5 steps) on 16 vCPUs (AMD EPYC), summing to 93 s.", "r²SCAN DFPT Γ-point phonons with their ground state, 3 runs (16 atoms, 80 k-points): 16 to 19 s each on 16 vCPUs (AMD EPYC), summing to 54 s.", "Together these used 39 vCPU-minutes."]}}